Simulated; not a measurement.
{"formula": "SnTe", "space_group": "Fm-3m", "property": "orbital make-up of the electronic states", "method": {"name": "r²SCAN+rVV10, with Löwdin's projections of the states", "program": "our DFT code", "known_error": "In our tests on 61 crystals, our DFT code and VASP agreed within 0.05 eV on a centre and 1 point on a share nine times in ten, but another choice of orbitals often changes a share by 10 to 60% of itself, and typically moves a centre by 0.1 eV, or by 0.3 for an early metal's d and 0.7 for a metal's p."}, "notes": ["Our DFT code projects the states on free atoms' orbitals, made orthogonal by Löwdin's method, and our own script averages over energy, so counts and shares are approximate.", "A shell's centre is the mean energy of the middle 80% of its filled states, over all its element's atoms, and its marks are the means around their 10% and 90% points. Its count includes its share of the bonds, so a formally empty shell has one too.", "Energies are from the Fermi level, and states are counted down to −17 eV. A shell may have gaps between its marks, so its centre is a mean and needn't be a level. Weight in a distant band can pull a mark far out, and the centre too.", "Densities of states are of both spins, and are converged to about 5%, except beside narrow peaks and in dips. Those at the Fermi level are averaged over about 0.1 eV, so beside a steep edge they take in its tail.", "The rest of the states lies in shells that aren't named, such as most elements' outer s, or in no orbital, as between the atoms.", "These states are calculated without spin–orbit coupling, which would split Sn 5p and Te 5p.", "The remaining notes are on the crystal's structure and ground state.", "The ground state's two gaps alone don't show whether spin–orbit coupling has inverted the bands."], "caution": "The crystal's structure or ground state is in some doubt; see the notes after the results.", "structure": {"cell": {"a": 6.33}, "sites": [["Sn", "4a", 0, 0, 0], ["Te", "4b", 0.5, 0.5, 0.5]], "relaxed_in": "r²SCAN+rVV10", "starting_structure": "a measured one from the Crystallography Open Database"}, "values": {"filled_shells": {"Sn 5s": {"electrons_per_atom": 1.9, "centre_eV": -6.79, "lower_mark_eV": -9.8, "upper_mark_eV": -1.5}, "Sn 5p": {"electrons_per_atom": 2.0, "centre_eV": null, "lower_mark_eV": null, "upper_mark_eV": -1.7}, "Te 5s": {"electrons_per_atom": 1.8, "centre_eV": -11.93, "lower_mark_eV": -12.8, "upper_mark_eV": -8.1}, "Te 5p": {"electrons_per_atom": 4.3, "centre_eV": -3.45, "lower_mark_eV": -7.0, "upper_mark_eV": -1.4}}, "states_at_the_fermi_level_per_eV_per_atom": 0.002, "mean_states_per_eV_per_atom_in_ranges_from_the_fermi_level": {"−1.5 to 0 eV": 0.31, "−0.3 to 0 eV": 0.002, "0 to 0.3 eV": 0.063, "0 to 1.5 eV": 0.56}, "shares_at_the_fermi_level_percent": {"Sn 5p": 67, "Te 5s": 18, "Te 5p": 8, "Sn 5s": 3, "the rest": 4}, "states_at_the_fermi_level_per_eV_per_atom_of_its_element": {"Sn 5s": 0.0, "Sn 5p": 0.003, "Te 5s": 0.001, "Te 5p": 0.0}}, "ground_state": {"method": "r²SCAN+rVV10", "program": "our DFT code", "energy_above_hull_meV_per_atom": 0, "magnetic_order": "none"}, "notes_on_the_results": {"notes": ["Part of Sn 5p lies far down, among the s bands, which pull its lower mark down to −11.2 eV, and can pull its centre too, which comes out at −4.33 eV, so neither is given as a value.", "Within 1.5 eV of the Fermi level the density of states, per eV and atom and averaged over about 0.1 eV, is highest (0.91) at +0.70 eV. Unaveraged, it is under 0.002, as in a gap or a very light band, from about −0.17 to +0.07 eV.", "The remaining notes are on the crystal's structure and ground state.", "The ground state's bands, in r²SCAN+rVV10, touch or overlap only slightly, and that functional can close a real gap."]}, "run_times": {"this_property": ["Our DFT code, r²SCAN+rVV10 single point with density of states (2 atoms, 8×8×8 k-mesh, 18×18×18 k-mesh for the density of states): 4 s on 4 vCPUs (AMD EPYC)."]}}